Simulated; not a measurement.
{"formula": "La2FeIr3As4", "space_group": "P-4m2", "property": "Bader charges", "method": {"name": "r²SCAN, with Bader's analysis of the density", "program": "our DFT code", "known_error": "In our tests on over 100 crystals, our DFT code's and VASP's mean charges of an element differed by 0.01 e in the median, and by about 0.3 e at most, in perchlorates, where our DFT code's match a calculation with all the electrons."}, "notes": ["Sites are numbered by element in the order of the structure's list, and are given only where an element's atoms differ by 0.05 e or more.", "A Bader charge is not an oxidation state: in a salt it's usually smaller, and in an alloy it also counts how the atoms share the space.", "Our own script averages the atoms' charges, and gives any maximum of the density on a bond between two like atoms of a non-metal or metalloid to those atoms.", "Electrons between the atoms, as in an electride, count as an atom's unless the density has a maximum there.", "The values leave out spin–orbit coupling.", "The remaining notes are on the crystal's structure and ground state.", "r²SCAN puts the magnetic metals Cr, Fe and Co too low in energy beside many of their compounds, so one that has been made can seem unstable, most of all where that element is among its competing phases.", "r²SCAN can give a metal moments that are too large, or that the real one lacks, and can choose the wrong order."], "values": {"mean_charges_e": {"La": 1.61, "Fe": 0.47, "Ir": -0.85, "As": -0.29}, "charges_of_unlike_sites_e": {"As1": -0.06, "As2": -0.06, "As3": -0.51}, "mean_basin_volumes_Å3": {"La": 20.6, "Fe": 13.4, "Ir": 21.1, "As": 17.5}}, "structure": {"cell": {"a": 4.368, "c": 9.831}, "sites": [["La", "2g", 0, 0.5, 0.2566], ["Fe", "1a", 0, 0, 0], ["Ir", "1b", 0.5, 0.5, 0], ["Ir", "2g", 0, 0.5, 0.6151], ["As", "1c", 0.5, 0.5, 0.5], ["As", "1d", 0, 0, 0.5], ["As", "2g", 0, 0.5, 0.8705]], "relaxed_in": "r²SCAN", "starting_structure": "a calculated one from the Alexandria database"}, "ground_state": {"method": "r²SCAN", "program": "our DFT code", "energy_above_hull_meV_per_atom": 100, "magnetic_order": "antiferromagnetic"}, "run_times": {"this_property": ["Our DFT code, r²SCAN single point with Bader charges (20 atoms, 243 k-points, spin-polarised): 62 s on 16 vCPUs (AMD EPYC)."]}}